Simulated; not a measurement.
{"formula": "As2Te3", "space_group": "C2/m", "property": "relaxed structure and ground state", "method": {"name": "revPBE", "program": "dft", "in_general": "The crystal is relaxed with density functional theory in a plane-wave PAW code, using revPBE, a GGA functional, with spin. DFT starts from a learned potential's guess (PET-MAD or PET-OMat) where that lies near the starting structure, and from the starting structure too where the guess goes far. A few collinear magnetic orders are tried wherever a moment survives, and the relaxation keeps the starting symmetry unless such an order lowers it. All this is at 0 K, for perfectly ordered crystals, without zero-point energy, spin–orbit coupling, a Hubbard U or long-range dispersion forces.", "caveats": ["Spin–orbit coupling, which is left out, may narrow or close this gap. In our tests on 257 tellurides, pooled over methods from PBE and r²SCAN to hybrids and G₀W₀, it took 0.2 eV off the gap in the median, and up to 0.6."]}, "caution": "Some of these results are doubtful; see the notes after them.", "structure": {"cell": {"a": 21.677, "b": 4.077, "c": 10.462, "beta": 94.63}, "sites": [["As", "4i", 0.166, 0, 0.4305], ["As", "4i", 0.279, 0, 0.8603], ["Te", "4i", 0.1672, 0, 0.9766], ["Te", "4i", 0.2737, 0, 0.3281], ["Te", "4i", 0.3923, 0, 0.71]], "relaxed_in": "revPBE", "starting_structure": "a measured one from the Crystallography Open Database", "before_relaxation": {"space_group": "C2/m", "cell": {"a": 14.337, "b": 4.015, "c": 9.887, "beta": 95.06}, "sites": [["As", "4i", 0.1129, 0, 0.4404], ["As", "4i", 0.299, 0, 0.8592], ["Te", "4i", 0.1253, 0, 0.9637], ["Te", "4i", 0.278, 0, 0.3406], ["Te", "4i", 0.4711, 0, 0.7116]]}}, "values": {"volume_Å3_per_atom": 46.07, "density_g_per_cm3": 3.84, "formation_energy_eV_per_atom": -0.008, "band_gap_eV": 0.52, "least_direct_gap_eV": 0.63, "magnetic_order": "none"}, "measured": ["The calculation began from the structure of COD 9017478 (Morin et al., Inorganic Chemistry 54, 9936, 2015)."], "notes_on_the_results": {"notes": ["Relaxed As₂Te₃: space group C2/m, 10 atoms in the primitive cell, 46.07 Å³ per atom, 3.84 g/cm³", "Neighbours: As1 has 3 Te (1 at 2.65 and 2 at 2.76 Å). As2 has 6 Te at 2.80 to 3.02 Å. Te1 has 3 As (1 at 2.80 and 2 at 2.85 Å). Te2 has 3 As (1 at 2.65 and 2 at 3.00 Å). Te3 has 3 As (2 at 2.76 and 1 at 3.02 Å).", "The strongest bonds, judged by their lengths, form chains, and the shortest contact between those is As–Te at 3.42 Å.", "DFT ends in this structure both from the starting structure and from a learned potential's guess.", "Formation energy: −0.008 eV per atom, from grey As (space group R-3m) and trigonal Te (space group P3_121).", "Magnetism: no moments survive from a start with parallel spins.", "Band gap (revPBE): 0.52 eV, indirect, from a point near k = (1, 0.18, 0) to the zone-boundary point k = (1, 0, −0.5). The least direct gap is 0.63 eV, at the zone-boundary point k = (1, 0, −0.5). Spin–orbit coupling, which is left out, may narrow or close this gap. In our tests on 257 tellurides, pooled over methods from PBE and r²SCAN to hybrids and G₀W₀, it took 0.2 eV off the gap in the median, and up to 0.6. Here k is in the reciprocal axes of the conventional cell."], "on_the_method": {"caveats": ["Its layers, chains or molecules are all but unbound in this functional, so its volume probably depends on where the relaxation stopped."]}}, "run_times": {"this_calculation": ["revPBE single point, 2 runs (10 atoms, spin-polarised): 7 s (36 k-points) and 8 s (40 k-points) on 4 vCPUs (AMD EPYC).", "revPBE relaxation, 2 runs (10 atoms): 19 s (108 k-points, 10 steps) and 41 s (81 k-points, 21 steps) on 16 vCPUs.", "revPBE relaxation, 5 runs (10 atoms): from 6 s (24 k-points, 2 steps) to 35 s (40 k-points, 12 steps) on 4 vCPUs (AMD EPYC), summing to 1.9 min.", "revPBE single point with band energies (10 atoms, 60 k-points, bands at 109 k-points): 9 s on 16 vCPUs (AMD EPYC).", "revPBE single point with band energies (10 atoms, 60 k-points, bands at 13 k-points): 10 s on 4 vCPUs (AMD EPYC).", "Together these used 27 vCPU-minutes."]}}